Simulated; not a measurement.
{"molecule": "TiCl2(NEtMe)", "what": "How dichloro(ethylmethylamido)titanium ionises, takes up an electron and breaks into ions, in the gas", "formula": "C3H8Cl2NTi", "ligands": {"NEtMe": "ethylmethylamido"}, "about": "Each species is calculated as one molecule in vacuum, in its lowest form found. Molecules are chosen to fill series, and some have never been made.", "series": ["The ions of MCl2(NEtMe), in the gas", "The ions of TiCl2X, in the gas", "The ions of TiClₙ(NEtMe), in the gas", "The ions of TiCl₃₋ₙ(NEtMe)ₙ, in the gas", "Ions by the loss of Cl from MCl2(NEtMe), in the gas", "Ions by the loss of Cl from TiCl2X, in the gas", "Ions by the loss of NEtMe from MCl2(NEtMe), in the gas", "Ions by the loss of X from TiCl2X, in the gas", "Ions by the loss of NEtMe from TiClₙ(NEtMe), in the gas"], "method": {"program": "PySCF 2.15.1, with density fitting. Our own code converges most of its orbitals, by direct minimisation, moves the atoms, and does some of its sums in a faster order.", "structures": "Relaxed in ωB97X-D3(BJ) and def2-TZVP (def2-SVP on C and H past 12 atoms), with core potentials beyond Kr, and with diffuse s and p functions for an anion. Differences of its forces gave the harmonic vibrations. Hirshfeld's charges and spins rest on spherical, spin-restricted Hartree–Fock atoms in their ground configurations, with fractional fillings.", "search": "A neutral's shapes, conformers and spins were searched with the learned potential OrbMol-v2, and then with DFT. Each ion was relaxed in its likely spins, first in def2-SVP, from the neutral's structure, from forms that the potential proposed and, with up to 8 atoms, from stretched and bent ones. It's the lowest form that any start reached, even if its bonds changed. Other isomers weren't searched for, and may lie lower. For TiCl2(NEtMe)⁺, a low form with other bonds that the search had passed over was then tried in ωB97M-V. Whatever its spin, such a further form is given only if, with the shared terms, it's over 0.05 eV below the first in ωB97M-V, and below it in another functional too.", "energies": "Differences of single points on those structures, with all electrons and scalar relativity (X2C), in x2c-TZVPPall with diffuse s, p and d functions (on H, x2c-TZVPall with a diffuse s). Each electronic state is the lowest found in ωB97X-D3(BJ), and the other methods start from it. Open shells are unrestricted, and so is a singlet where that was found to lower it. The main method is ωB97M-V, whose VV10 term is added after convergence, and B2GP-PLYP is a double hybrid. Each species has the spin that is lowest in ωB97M-V, unless all three other functionals put another lower. PBE0, and r²SCAN more so, tend to spread a hole or an extra electron too widely, which makes such ions too stable. An anion counts only if it holds its electron, in ωB97M-V and at its own structure, since the energy of one that doesn't depends on the basis.", "CCSD(T)": "On BHandHLYP's determinant of the same state, in x2c-QZVPPall with diffuse s to f functions (on H, x2c-TZVPPall with diffuse s and p). The empty orbitals are cut to the natural ones with fillings over about 10⁻⁴, and MP2 adds the rest. The valence is correlated, with the outer core of groups 1 to 12 and the filled d shell of groups 13 and 14. It isn't extrapolated to a complete basis.", "shared_terms": "Every method's value includes the same spin–orbit shift, from two-component X2C with Boettger's screening, in a split-valence basis, with 30% exact and 70% non-collinear Slater exchange, whose spin part is scaled where a transition metal's spin would otherwise change. In tests that scaling itself lowered a state by up to 0.14 eV (2% of an ionisation energy), and which states had it isn't recorded. The shift can also miss much of a degenerate level's lowering, which matters most in small radicals of heavy metals. Adiabatic values and thresholds are for 0 K, with the same unscaled zero-point energies. Vertical ones have none. An affinity is positive where the anion lies below the neutral.", "neutrals_whose_search_was_refined_in_PBE0-D3(BJ)_in_dft": ["TiCl2(NEtMe)", "TiCl2", "NEtMe"]}, "checks_against_measurements": ["On 24 measured vertical ionisation energies of transition metals' compounds (d⁰ and d¹⁰ halides and oxides, metallocenes and two carbonyls), ωB97M-V is off by a mean of 0.22 eV (2.3%), which passes the limit of 5% that was set beforehand, as do its trends. It had no case like this one, so this counts as unchecked.", "On 23 measured adiabatic ionisation energies of transition metals' compounds (small oxides, carbonyls, Cp compounds and three monofluorides), ωB97M-V is off by a mean of 0.22 eV (2.9%), which passes the limit of 5% that was set beforehand, as do its trends. It had no case like this one, so this counts as unchecked.", "On 36 measured adiabatic electron affinities of transition metals' compounds (mostly oxides and carbonyls, with only two halides), ωB97M-V is off by a mean of 0.20 eV (9.8%), which passes the limit of 12% that was set beforehand, as do its trends. It had no case like this one, so this counts as unchecked.", "On 14 measured vertical detachment energies (two thirds of them of metal halides' closed-shell anions), ωB97M-V is off by a mean of 0.13 eV (2.7%), but that is too few to judge. It gave no value for 1 more. Its mean signed error is -2.0%, and its largest is 0.22 eV. Its differences between related molecules are 17% off, and 5 of the 5 that are clearly not zero have the right sign. The other methods' mean errors are PBE0-D3(BJ) 11.1% on 14, r²SCAN-D4 15.0% on 14, B2GP-PLYP-D3(BJ) 5.4% on 14, CCSD(T) 1.2% on 14.", "On 16 measured thresholds of dissociative ionisation (of halomethanes, three hydrides and three carbonyls), ωB97M-V is off by a mean of 0.25 eV (2.1%), which passes the limit of 3% that was set beforehand, as do its trends. It had no case like this one, so this counts as unchecked.", "Vertical affinities and the other thresholds have no check of their own."], "check_of_the_search": "120 of these molecules, of up to 25 atoms, were drawn at random and calculated again from other starts, with twice the search. Of 63 main-group ones, 59 kept their ionisation energies and adiabatic affinity within 0.05 eV (about 0.5% of an ionisation energy), and in 1 a value changed by over 0.2 eV or only one search found the ion. Of 57 with a transition metal, 54 kept their ionisation energies and adiabatic affinity within 0.05 eV (about 0.5% of an ionisation energy), and in none a value changed by over 0.2 eV or only one search found the ion.", "check_in_a_second_code": "Psi4 1.11 repeated ωB97M-V's single points for 56 small molecules drawn at random, from its own first guess and with no search for the electronic state. Of 99 adiabatic ionisation energies and affinities, 88 agree within 0.02 eV (about 0.2% of an ionisation energy, or 1% of an affinity), and 9 differ by over 0.1 eV. In 8 of those Psi4's total energies are the higher, as they would be if it stopped in a higher state. The median difference is 0.3 meV. ", "doubts": ["Some of these results are doubtful; see the notes after them."], "ionisation": {"vertical_ionisation_energy": {"eV": {"ωB97M-V": 7.9, "PBE0-D3(BJ)": 7.7, "r²SCAN-D4": 7.4, "B2GP-PLYP-D3(BJ)": 7.37, "CCSD(T)": 7.52}, "agreement": "They agree on its sign, and span 0.53 eV (7% of ωB97M-V's).", "of_which_eV": {"spin–orbit": 0.0}}, "adiabatic_ionisation_energy": {"the_ion_is": "rearranged", "eV": {"ωB97M-V": 7.52, "PBE0-D3(BJ)": 7.31, "r²SCAN-D4": 7.08, "B2GP-PLYP-D3(BJ)": 7.09, "CCSD(T)": 7.19}, "agreement": "They agree on its sign, and span 0.44 eV (6% of ωB97M-V's).", "of_which_eV": {"zero-point": 0.01, "spin–orbit": 0.0}}, "the_ion's_relaxation_from_the_neutral's_structure_in_ωB97M-V_eV": -0.39, "the_orbital_that_is_emptied_in_ωB97M-V": {"percent_on": {"Ti 3d": 80, "Ti 4s": 12, "beyond the free atoms' filled and partly filled shells": 5}, "rms_radius_Å": 1.2, "without_that_electron_it_is_a": "singlet"}, "notes": ["TiCl2(NEtMe)⁺ has 2 new Ti–C contacts at a bonding distance (2.31, 2.45 Å).", "A spectrum is unlikely to show the adiabatic value, since that form is so unlike the neutral, and a barrier may lie between them.", "In the search's def2-SVP, the lowest form with the neutral's bonds is a singlet 0.2 eV higher, which may not be a minimum."]}, "attachment": {"vertical_electron_affinity": {"eV": {"ωB97M-V": 0.79, "PBE0-D3(BJ)": 0.78, "r²SCAN-D4": 0.64, "B2GP-PLYP-D3(BJ)": 0.66, "CCSD(T)": 0.69}, "agreement": "They agree on its sign, and span 0.15 eV (19% of ωB97M-V's).", "of_which_eV": {"spin–orbit": 0.0}}, "adiabatic_electron_affinity": {"eV": {"ωB97M-V": 1.32, "PBE0-D3(BJ)": 1.22, "r²SCAN-D4": 1.08, "B2GP-PLYP-D3(BJ)": 1.11, "CCSD(T)": 1.11}, "agreement": "They agree on its sign, and span 0.24 eV (18% of ωB97M-V's).", "of_which_eV": {"zero-point": 0.07, "spin–orbit": 0.0}}, "anion's_vertical_detachment_energy": {"eV": {"ωB97M-V": 1.8, "PBE0-D3(BJ)": 1.73, "r²SCAN-D4": 1.57, "B2GP-PLYP-D3(BJ)": 1.61, "CCSD(T)": 1.64}, "agreement": "They agree on its sign, and span 0.23 eV (13% of ωB97M-V's).", "of_which_eV": {"spin–orbit": 0.0}}, "the_ion's_relaxation_from_the_neutral's_structure_in_ωB97M-V_eV": -0.45, "the_extra_electron's_orbital_in_the_relaxed_anion_in_ωB97M-V": {"percent_on": {"Ti 3d": 91, "beyond the free atoms' filled and partly filled shells": 4}, "rms_radius_Å": 1.2, "without_that_electron_it_is_a": "doublet"}}, "breaking": {"a_threshold_is": "The least energy that an electron has to bring, for two parts at rest in their lowest forms. An ion can appear later than that, since no barrier or rate of breaking is calculated, and attachment happens only at the molecule's resonances, which aren't calculated either. A negative threshold means that the step gives out energy. To break a bond into neutrals or an ion pair, an electron usually has to excite the molecule first, which can take several eV more than the energy given. Only the breaks that are listed were calculated, and another, such as one within a ligand or the loss of H2 or HX, may need less.", "breaks": [{"parts": [{"species": "TiCl(NEtMe)", "name": "chloro(ethylmethylamido)titanium", "spins": {"TiCl(NEtMe)": "triplet", "TiCl(NEtMe)⁺": "doublet", "TiCl(NEtMe)⁻": "doublet"}, "in_ωB97M-V_eV": {"adiabatic ionisation energy": 6.36, "adiabatic electron affinity, to TiCl(NEtMe)⁻ (rearranged)": 0.74}, "notes": ["TiCl(NEtMe) has 1 further Ti–C contact at a bonding distance (2.61 Å).", "TiCl(NEtMe)⁻ has 1 stretched or broken Ti–C bond (3.41 Å).", "In the search's def2-SVP, the lowest form with the neutral's bonds is a quartet 0.1 eV higher, which may not be a minimum."]}, {"species": "Cl", "name": "chlorine atom", "spins": {"Cl": "doublet", "Cl⁺": "triplet", "Cl⁻": "singlet"}, "in_ωB97M-V_eV": {"adiabatic ionisation energy": 12.99, "adiabatic electron affinity": 3.59}}], "thresholds": [{"bond dissociation energy at 0 K": "TiCl2(NEtMe) → TiCl(NEtMe) + Cl", "eV": {"ωB97M-V": 4.81, "PBE0-D3(BJ)": 4.81, "r²SCAN-D4": 4.97, "B2GP-PLYP-D3(BJ)": 4.93, "CCSD(T)": 5.0}, "agreement": "They agree on its sign, and span 0.19 eV (4% of ωB97M-V's).", "of_which_eV": {"zero-point": -0.06, "spin–orbit": -0.04}}, {"dissociative ionisation": "e⁻ + TiCl2(NEtMe) → TiCl(NEtMe)⁺ + Cl + 2 e⁻", "eV": {"ωB97M-V": 11.17, "PBE0-D3(BJ)": 11.12, "r²SCAN-D4": 11.2, "B2GP-PLYP-D3(BJ)": 11.16, "CCSD(T)": 11.23}, "agreement": "They agree on its sign, and span 0.11 eV (1% of ωB97M-V's).", "of_which_eV": {"zero-point": -0.04, "spin–orbit": -0.04}, "dissociation_energy_of_TiCl2(NEtMe)⁺_into_these_in_ωB97M-V_eV": 3.65}, {"dissociative ionisation": "e⁻ + TiCl2(NEtMe) → TiCl(NEtMe) + Cl⁺ + 2 e⁻", "eV": {"ωB97M-V": 17.79, "PBE0-D3(BJ)": 17.79, "r²SCAN-D4": 18.0, "B2GP-PLYP-D3(BJ)": 17.82, "CCSD(T)": 17.9}, "agreement": "They agree on its sign, and span 0.21 eV (1% of ωB97M-V's).", "of_which_eV": {"zero-point": -0.06, "spin–orbit": -0.01}, "dissociation_energy_of_TiCl2(NEtMe)⁺_into_these_in_ωB97M-V_eV": 10.28}, {"dissociative attachment": "e⁻ + TiCl2(NEtMe) → TiCl(NEtMe)⁻ (rearranged) + Cl", "eV": {"ωB97M-V": 4.07, "PBE0-D3(BJ)": 4.26, "r²SCAN-D4": 4.4, "B2GP-PLYP-D3(BJ)": 4.42, "CCSD(T)": 4.23}, "agreement": "They agree on its sign, and span 0.35 eV (9% of ωB97M-V's).", "of_which_eV": {"zero-point": -0.1, "spin–orbit": -0.04}, "dissociation_energy_of_TiCl2(NEtMe)⁻_into_these_in_ωB97M-V_eV": 5.39}, {"dissociative attachment": "e⁻ + TiCl2(NEtMe) → TiCl(NEtMe) + Cl⁻", "eV": {"ωB97M-V": 1.22, "PBE0-D3(BJ)": 1.29, "r²SCAN-D4": 1.4, "B2GP-PLYP-D3(BJ)": 1.42, "CCSD(T)": 1.48}, "agreement": "They agree on its sign, and span 0.26 eV (21% of ωB97M-V's).", "of_which_eV": {"zero-point": -0.06, "spin–orbit": 0.0}, "dissociation_energy_of_TiCl2(NEtMe)⁻_into_these_in_ωB97M-V_eV": 2.54}, {"ion pair": "e⁻ + TiCl2(NEtMe) → TiCl(NEtMe)⁺ + Cl⁻ + e⁻", "eV": {"ωB97M-V": 7.59, "PBE0-D3(BJ)": 7.6, "r²SCAN-D4": 7.63, "B2GP-PLYP-D3(BJ)": 7.65, "CCSD(T)": 7.71}, "agreement": "They agree on its sign, and span 0.12 eV (2% of ωB97M-V's).", "of_which_eV": {"zero-point": -0.04, "spin–orbit": 0.0}}]}, {"parts": [{"species": "TiCl2", "name": "titanium dichloride", "spins": {"TiCl2": "triplet"}, "notes": ["Its ions weren't calculated here."]}, {"species": "NEtMe", "name": "ethylmethylaminyl radical", "spins": {"NEtMe": "doublet", "NEtMe⁺": "singlet", "NEtMe⁻": "singlet"}, "in_ωB97M-V_eV": {"adiabatic ionisation energy, to NEtMe⁺ (rearranged)": 5.19, "adiabatic electron affinity": 0.57}, "notes": ["NEtMe⁺ has 1 stretched or broken C–H bond (1.97 Å) and 1 new N–H contact at a bonding distance (1.02 Å).", "In the search's def2-SVP, the lowest form with the neutral's bonds is a triplet 3.6 eV higher, which may not be a minimum."]}], "thresholds": [{"bond dissociation energy at 0 K": "TiCl2(NEtMe) → TiCl2 + NEtMe", "eV": {"ωB97M-V": 3.31, "PBE0-D3(BJ)": 3.36, "r²SCAN-D4": 3.47, "B2GP-PLYP-D3(BJ)": 3.51, "CCSD(T)": 3.7}, "agreement": "They agree on its sign, and span 0.39 eV (12% of ωB97M-V's).", "of_which_eV": {"zero-point": -0.14, "spin–orbit": 0.0}}, {"dissociative ionisation": "e⁻ + TiCl2(NEtMe) → TiCl2 + NEtMe⁺ (rearranged) + 2 e⁻", "eV": {"ωB97M-V": 8.5, "PBE0-D3(BJ)": 8.63, "r²SCAN-D4": 8.83, "B2GP-PLYP-D3(BJ)": 8.68, "CCSD(T)": 8.92}, "agreement": "They agree on its sign, and span 0.42 eV (5% of ωB97M-V's).", "of_which_eV": {"zero-point": -0.01, "spin–orbit": 0.0}, "dissociation_energy_of_TiCl2(NEtMe)⁺_into_these_in_ωB97M-V_eV": 0.99}, {"dissociative attachment": "e⁻ + TiCl2(NEtMe) → TiCl2 + NEtMe⁻", "eV": {"ωB97M-V": 2.74, "PBE0-D3(BJ)": 2.86, "r²SCAN-D4": 2.96, "B2GP-PLYP-D3(BJ)": 2.94, "CCSD(T)": 3.07}, "agreement": "They agree on its sign, and span 0.33 eV (12% of ωB97M-V's).", "of_which_eV": {"zero-point": -0.22, "spin–orbit": 0.0}, "dissociation_energy_of_TiCl2(NEtMe)⁻_into_these_in_ωB97M-V_eV": 4.06}]}], "notes": ["Some or all of the channels that give an ion of TiCl2 are missing here, and they may need much less than those given."]}, "structures": [{"species": "TiCl2(NEtMe)", "spin": "doublet", "⟨S²⟩_in_ωB97M-V": 0.75, "in_ωB97X-D3(BJ)": {"parts": [{"part": "Ti", "count": 1, "Hirshfeld_charge_e": 0.46, "Hirshfeld_spin": 1.0}, {"part": "Cl", "count": 2, "distances_Å": {"Ti–Cl": 2.233}, "Hirshfeld_charge_e": -0.23, "Hirshfeld_spin": 0.01}, {"part": "NEtMe", "count": 1, "distances_Å": {"Ti–N": 1.853}, "Hirshfeld_charge_e": -0.01, "Hirshfeld_spin": -0.02}], "angles_degrees": {"Cl–Ti–Cl": [124], "Cl–Ti–N": [118]}, "zero_point_energy_eV": 3.092, "atoms_Å": "Ti 0.000 0.000 0.000; Cl -1.084 1.948 0.115; Cl -0.777 -1.913 0.853; C 3.629 -1.429 -0.184; C 2.385 -1.270 -1.054; N 1.661 -0.019 -0.821; C 2.331 1.186 -1.289; H 4.372 -0.642 -0.383; H 4.111 -2.399 -0.381; H 3.361 -1.389 0.884; H 2.654 -1.330 -2.125; H 1.695 -2.108 -0.858; H 2.556 1.113 -2.368; H 3.277 1.363 -0.750; H 1.687 2.064 -1.134"}}, {"species": "TiCl2(NEtMe)⁺", "spin": "singlet", "spins_relaxed": ["singlet", "triplet"], "starts_relaxed": {"by the learned potential": 52, "by DFT": 4}, "in_ωB97X-D3(BJ)": {"parts": [{"part": "Ti", "count": 1, "Hirshfeld_charge_e": 0.6}, {"part": "Cl", "count": 1, "distances_Å": {"Ti–Cl": 2.142}, "Hirshfeld_charge_e": -0.05}, {"part": "Cl", "count": 1, "distances_Å": {"Ti–Cl": 2.155}, "Hirshfeld_charge_e": -0.07}, {"part": "NEtMe", "count": 1, "distances_Å": {"Ti–N": 1.765}, "Hirshfeld_charge_e": 0.52}], "angles_degrees": {"Cl–Ti–Cl": [115], "Cl–Ti–N": [109, 110]}, "zero_point_energy_eV": 3.101, "atoms_Å": "Ti 0.000 0.000 0.000; Cl -1.893 0.939 -0.351; Cl 0.475 -0.346 2.073; C 1.257 -1.473 -1.264; C 2.066 -0.150 -1.312; N 1.290 0.959 -0.729; C 1.786 2.320 -0.844; H 1.137 -1.914 -0.245; H 1.794 -2.262 -1.806; H 0.280 -1.406 -1.800; H 3.027 -0.277 -0.788; H 2.252 0.084 -2.372; H 1.895 2.588 -1.907; H 2.761 2.408 -0.339; H 1.071 3.006 -0.372"}}, {"species": "TiCl2(NEtMe)⁻", "spin": "triplet", "⟨S²⟩_in_ωB97M-V": 2.0, "spins_relaxed": ["singlet", "triplet"], "electronic_energies_of_other_low_spins_over_this_one_eV": {"singlet": {"ωB97M-V": 0.21, "PBE0-D3(BJ)": 0.29, "r²SCAN-D4": 0.24, "B2GP-PLYP-D3(BJ)": 0.29, "note": "This is a mixture of spins (⟨S²⟩ is 0.78 in ωB97M-V), so the pure singlet's gap may differ much."}}, "starts_relaxed": {"by the learned potential": 52, "by DFT": 6}, "in_ωB97X-D3(BJ)": {"parts": [{"part": "Ti", "count": 1, "Hirshfeld_charge_e": 0.17, "Hirshfeld_spin": 1.84}, {"part": "Cl", "count": 2, "distances_Å": {"Ti–Cl": 2.37}, "Hirshfeld_charge_e": -0.4, "Hirshfeld_spin": 0.03}, {"part": "NEtMe", "count": 1, "distances_Å": {"Ti–N": 1.987}, "Hirshfeld_charge_e": -0.36, "Hirshfeld_spin": 0.1}], "angles_degrees": {"Cl–Ti–Cl": [130], "Cl–Ti–N": [115]}, "zero_point_energy_eV": 3.023, "atoms_Å": "Ti 0.000 0.000 0.000; Cl -0.676 -1.830 1.346; Cl 1.930 0.274 -1.341; C -0.437 2.230 2.260; C -1.377 2.523 1.094; N -1.231 1.560 0.033; C -2.126 1.838 -1.061; H 0.615 2.266 1.931; H -0.628 1.223 2.669; H -0.566 2.962 3.075; H -1.184 3.560 0.726; H -2.425 2.540 1.477; H -3.200 1.807 -0.761; H -1.994 1.095 -1.868; H -1.954 2.843 -1.513"}}], "notes_on_the_results": {"doubts": ["ωB97M-V is 0.42 eV from CCSD(T) for e⁻ + TiCl2(NEtMe) → TiCl2 + NEtMe⁺ (rearranged) + 2 e⁻ (and over 0.35 eV for the vertical ionisation energy and 1 more threshold), so the main value is unsure.", "CCSD(T) is unsure, since its triples move it by 0.65 eV for the vertical ionisation energy.", "In the reference determinant of CCSD(T), TiCl(NEtMe)⁻ is a mixture of spins (⟨S²⟩ is 1.22, against 0.75 for a pure doublet), which makes CCSD(T) and B2GP-PLYP-D3(BJ) less sure."]}, "run_times": ["ωB97X-D3(BJ) relaxations of a neutral species, with its vibrations, and its single points in four functionals and with spin–orbit coupling, and its ions at that structure, its Hartree–Fock orbitals and its dipole in small fields, in PySCF, 2 runs (14 to 15 atoms): 1,679 to 2,027 s each on 8 vCPUs (AMD EPYC, Intel Xeon).", "CCSD(T) in a quadruple-zeta basis, in PySCF, 6 runs (15 atoms): 1,936 to 15,561 s each on 32 vCPUs (AMD EPYC, Intel Xeon).", "search over the ions' shapes, conformers and spins, with the learned potential OrbMol-v2, 3 runs (12 to 15 atoms): 93 to 121 s each on 4 vCPUs (AMD EPYC, Intel Xeon).", "ωB97X-D3(BJ) relaxations of a cation, with its vibrations, and its single points in four functionals and with spin–orbit coupling, in PySCF, 2 runs (14 to 15 atoms): 1,218 to 1,412 s each on 8 vCPUs (Intel Xeon).", "ωB97X-D3(BJ) relaxations of an anion, with its vibrations, and its single points in four functionals and with spin–orbit coupling, in PySCF, 2 runs (14 to 15 atoms): 1,204 to 2,851 s each on 8 vCPUs (AMD EPYC).", "ωB97X-D3(BJ) relaxations of a cation, with a single point in ωB97M-V, in PySCF (15 atoms): 212 s on 4 vCPUs (Intel Xeon).", "search over shapes, conformers and spins, with the learned potential OrbMol-v2 (14 atoms): 68 s on 4 vCPUs (AMD EPYC).", "CCSD(T) in a quadruple-zeta basis, in PySCF, 6 runs (14 atoms): 4,214 to 7,097 s each on 16 vCPUs (AMD EPYC, Intel Xeon).", "ωB97X-D3(BJ) relaxations of a neutral species, with its vibrations, and its single points in four functionals and with spin–orbit coupling, and its ions at that structure, its Hartree–Fock orbitals and its dipole in small fields, in PySCF, 2 runs (1 to 12 atoms): 20 to 809 s each on 4 vCPUs (AMD EPYC).", "CCSD(T) in a quadruple-zeta basis, in PySCF, 3 runs (1 atoms): 6 to 10 s each on 4 vCPUs (AMD EPYC).", "ωB97X-D3(BJ) relaxations of a cation, with its vibrations, and its single points in four functionals and with spin–orbit coupling, in PySCF, 2 runs (1 to 12 atoms): 14 to 528 s each on 4 vCPUs (AMD EPYC).", "ωB97X-D3(BJ) relaxations of an anion, with its vibrations, and its single points in four functionals and with spin–orbit coupling, in PySCF, 2 runs (1 to 12 atoms): 13 to 595 s each on 4 vCPUs (AMD EPYC).", "ωB97X-D3(BJ) relaxations of a neutral species, with its vibrations, and its single points in four functionals and with spin–orbit coupling, in PySCF (3 atoms): 227 s on 4 vCPUs (AMD EPYC).", "CCSD(T) in a quadruple-zeta basis, in PySCF, 4 runs (3 to 12 atoms): 51 to 526 s each on 8 vCPUs (AMD EPYC)."]}